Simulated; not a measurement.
{"formula": "CoSnO3", "space_group": "R3c", "property": "electronic permittivity and Born charges", "method": {"name": "HSE06 perturbation theory, with the ions held, on the structure from r²SCAN+U (U = 2.3 eV on Co), in its magnetic order", "program": "dft", "known_error": "In our tests of HSE06 on 15 magnetic insulators, beside four in which it gave no value or didn't finish, the electronic permittivity was typically 6% from the measured one, and no crystal's mean error was much over 10%, except in two compounds of Eu, whose values were 20 and 51% too high."}, "notes": ["The indices and the reflectance, at normal incidence, hold well below the gap and above the vibrations, and the polarisability is by Clausius and Mossotti's relation. A single permittivity is a mean over directions, and the single index and the reflectance follow from the mean electronic permittivity. The principal indices are listed lowest first, and the birefringence is their spread.", "Tensors have x along a and y in the plane of a and b, and a Born tensor is that of the atom at its site's listed position, with a row for each direction of the field.", "The structure's stability wasn't tested in HSE06.", "The values leave out spin–orbit coupling.", "The remaining notes are on the crystal's structure and ground state.", "In our tests on oxides, the gap in r²SCAN with a U missed measured ones by 0.5 eV on average, and was about as often too wide as too narrow.", "r²SCAN+U can choose the wrong magnetic order, or give one to a crystal that really has none."], "caution": "Some of these results are doubtful; see the notes after them.", "values": {"electronic_permittivity": 4.25, "refractive_index": 2.06, "principal_refractive_indices": [2.027, 2.078, 2.078], "birefringence": 0.051, "reflectance_below_the_gap": 0.12, "electronic_polarisability_Å3_per_formula_unit": 7.0, "electronic_permittivity_tensor": [[4.32, 0, 0], [0, 4.32, 0], [0, 0, 4.11]], "born_charges_e": [{"site": "Co", "mean": 2.21, "tensor": [[2.24, 0.01, 0], [-0.01, 2.24, 0], [0, 0, 2.15]]}, {"site": "Sn", "mean": 4.31, "tensor": [[4.31, 0.25, 0], [-0.25, 4.31, 0], [0, 0, 4.32]]}, {"site": "O", "mean": -2.17, "tensor": [[-2.04, -0.05, 0.26], [-0.1, -2.33, -0.44], [0.33, -0.46, -2.16]]}]}, "structure": {"cell": {"a": 5.285, "c": 13.996}, "sites": [["Co", "6a", 0, 0, 0], ["Sn", "6a", 0, 0, 0.2128], ["O", "18b", 0.0382, 0.3601, 0.2796]], "relaxed_in": "r²SCAN+U (U = 2.3 eV on Co)", "starting_structure": "a calculated one from the Alexandria database"}, "ground_state": {"method": "r²SCAN+U", "program": "dft", "energy_above_hull_meV_per_atom": 11, "magnetic_order": "antiferromagnetic"}, "notes_on_the_results": {"notes": ["Those differ slightly, which adds to the error of any difference between the runs, and can by itself fail a check.", "The field's first k-mesh was too coarse, so HSE06's response is from a finer one."]}, "run_times": {"this_property": ["HSE06 single point (10 atoms, 50 k-points, spin-polarised): 60 s on 16 vCPUs (AMD EPYC).", "HSE06 DFPT permittivity and Born charges with their ground state (10 atoms, 50 k-points, spin-polarised): 17 min on 16 vCPUs (AMD EPYC).", "PBEsol+U single point, 5 runs (10 atoms, spin-polarised): from 5 s (4×4×4 k-mesh, light settings) to 15 s (7×7×7 k-mesh) on 4 vCPUs (AMD EPYC), summing to 51 s.", "PBEsol+U search for the lowest filling of the orbitals, 2 runs (10 atoms, 3×3×3 k-mesh, spin-polarised, light settings): 4 to 17 s each on 4 vCPUs (AMD EPYC).", "PBEsol+U single point with band energies (10 atoms, 7×7×7 k-mesh, bands at 91 k-points, spin-polarised): 10 s on 16 vCPUs (AMD EPYC).", "PBEsol+U single point with band energies, 2 runs (10 atoms, 7×7×7 k-mesh, spin-polarised): 13 s (bands at 10 k-points) and 14 s (bands at 7 k-points) on 4 vCPUs (AMD EPYC).", "HSE06 DFPT permittivity and Born charges with their ground state (10 atoms, 196 k-points, further k-points of its own for the field's response, spin-polarised): 7.7 min on 32 vCPUs (AMD EPYC).", "Together these used 9.1 vCPU-hours."]}}